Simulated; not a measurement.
{"formula": "Tl3PmDy2Se6", "space_group": "C2/m", "property": "effective masses", "method": {"name": "r²SCAN+rVV10 without spin–orbit coupling or phonons, as the bare bands' conductivity masses, averaged over each edge's carriers at 300 K", "program": "Our DFT code and BoltzTraP2 26.3.1", "known_error": "We have no test with 4f electrons in the core, and in our tests against HSE06 with spin–orbit coupling, r²SCAN's mean masses were 8% off for the electrons of 12 semiconductors and 13% off for the holes of nine, which were mostly too light."}, "notes": ["A carrier's mass is the harmonic mean over directions.", "The distance to the next band is the least at one k-point, among the states within 0.1 eV of the edge.", "Spin–orbit coupling on its heavy atoms can change the masses markedly.", "Real 4f levels, which are left out, can lie within the gap, and then take the place of a band edge.", "Coordinates of k are in the reciprocal axes of the conventional cell.", "The remaining notes are on the crystal's structure and ground state.", "Pm and Dy are calculated as trivalent, with their 4f electrons held in the core, so those moments and levels are left out. Their PAW files are pslibrary's, regenerated with an added f projector that was set by agreement with VASP.", "The gap in r²SCAN+rVV10 is typically 20 to 30% too narrow, by our tests.", "The ground state's values with spin–orbit coupling are our DFT code's without it, plus the changes that VASP finds in r²SCAN, since our DFT code can't add it with our PAW files that hold 4f electrons in the core."], "structure": {"cell": {"a": 7.219, "b": 12.5, "c": 8.053, "beta": 107.38}, "sites": [["Tl", "2a", 0, 0, 0], ["Tl", "4g", 0, 0.3352, 0], ["Pm", "2d", 0, 0.5, 0.5], ["Dy", "4h", 0, 0.1669, 0.5], ["Se", "4i", 0.2282, 0, 0.7065], ["Se", "8j", 0.2397, 0.3298, 0.7084]], "relaxed_in": "r²SCAN+rVV10", "starting_structure": "a calculated one from the Alexandria database"}, "values": {"electron_mass_mₑ": 0.74, "electron_masses_by_direction_mₑ": {"along a": 0.49, "along b": 0.54, "normal to the ab plane": 5.6}, "electron_density_of_states_mass_mₑ": 3.1, "effective_density_of_conduction_states_at_300_K_per_cm3": 1.4e+20, "conduction_bottom_at": "zone-boundary point k = (0.5, 0.5, −0.5)", "distance_to_the_next_conduction_band_eV": 0.06, "hole_mass_mₑ": 0.28, "hole_masses_by_direction_mₑ": {"normal to the ab plane": 0.17, "along a": 0.42, "along b": 0.42}, "hole_density_of_states_mass_mₑ": 0.3, "effective_density_of_valence_states_at_300_K_per_cm3": 4.1e+18, "valence_top_at": "zone-boundary point k = (0, 0, 0.5)", "distance_to_the_next_valence_band_eV": 1.02}, "ground_state": {"method": "r²SCAN+rVV10", "program": "our DFT code", "energy_above_hull_meV_per_atom": 2, "magnetic_order_without_4f_moments": "none"}, "run_times": {"this_property": ["Our DFT code, r²SCAN+rVV10 single point with band energies, 6 runs (12 atoms, 24 k-points): from 13 s (bands at 55 k-points) to 45 s (bands at 320 k-points) on 16 vCPUs (Intel Xeon), summing to 3.0 min.", "BoltzTraP2, band interpolation and Boltzmann transport (12 atoms, 4 bands, 691 irreducible k-points): 34 s on 4 vCPUs (AMD EPYC).", "Together these used 50 vCPU-minutes."]}}